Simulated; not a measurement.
{"formula": "NiAlIrO6", "space_group": "P-31c", "property": "magnetic ground state among collinear orders", "method": {"name": "r²SCAN+U (U = 2.4 eV on Ni)", "program": "The DFT code, and the DFT code for spin–orbit coupling, in r²SCAN's locally collinear form", "known_error": "On oxides and halides with a U in our tests, it told rightly whether a magnet has a net moment or is an antiferromagnet in 158 of 184, missed measured ordered moments by 0.3 μB on average, and gave an order to 10 of 11 that really have none. Its competing phases and elements may have used any of our builds. Put on one zero, their energies agreed within 0.13 meV per atom in nine of ten, but about one magnetic run in fifty ended in another state."}, "notes": ["The moments are spins alone, and a site's is that within a sphere whose radius is about 0.4 of its atom's shortest bond. That holds only a third to three quarters of a 4d or 5d ion's spin.", "The values with spin–orbit coupling rest on a further run, with no atom moved and the spins started along c. All the others leave it out.", "The polarisation is averaged over about 0.1 eV, and is negative since it favours the spin of the negative moments.", "Moments that are too large can reverse the polarisation's sign, as they do in iron.", "The magnetic orders were compared without spin–orbit coupling, which is strong on Ir, and can change which is lowest."], "caution": "Some of these results are doubtful; see the notes after them.", "structure": {"cell": {"a": 4.904, "c": 8.55}, "sites": [["Ni", "2b", 0, 0, 0], ["Al", "2c", "1/3", "2/3", 0.25], ["Ir", "2d", "2/3", "1/3", 0.25], ["O", "12i", 0.0032, 0.3526, 0.1307]], "relaxed_in": "r²SCAN+U (U = 2.4 eV on Ni)", "starting_structure": "a calculated one from the Alexandria database"}, "values": {"magnetic_order": "ferrimagnetic", "kind_of_order_is_decided_in_this_method": true, "net_moment_μB_per_formula_unit": 0.02, "magnetisation_T": 0.003, "site_moments_μB": {"Ni": 1.61, "Ir": -0.72, "O": -0.08}, "spin_polarisation_at_fermi_level_percent": -82, "with_spin_orbit": {"sizes_of_spin_moments_μB": {"Ni": 1.62, "Ir": 0.6}, "net_spin_moment_μB_per_formula_unit": 0.34}, "without_it_on_the_same_k_points": {"sizes_of_spin_moments_μB": {"Ni": 1.62, "Ir": 0.73}, "net_spin_moment_μB_per_formula_unit": 0.02}, "list_of_orders": [{"order": "the ground state's order (spins opposed in all of the Ir–Ni pairs at 3.55 Å, none of the Ni–Ni pairs at 4.91 Å and none of the Ir–Ir pairs at 5.13 Å)", "energy_meV_per_magnetic_atom": -64}, {"order": "spins opposed in 2/3 of the Ir–Ni pairs at 3.55 Å, 2/3 of the Ni–Ni pairs at 4.91 Å and 2/3 of the Ir–Ir pairs at 5.13 Å", "energy_meV_per_magnetic_atom": -52}, {"order": "spins opposed in half of the Ir–Ni pairs at 3.55 Å, 2/3 of the Ni–Ni pairs at 4.91 Å and 1/3 of the Ir–Ir pairs at 5.13 Å (0.5 μB on Ir)", "energy_meV_per_magnetic_atom": -46}, {"order": "parallel spins", "energy_meV_per_magnetic_atom": 0}]}, "ground_state": {"method": "r²SCAN+U", "program": "The DFT code, and the DFT code for spin–orbit coupling, in r²SCAN's locally collinear form", "energy_above_hull_meV_per_atom": 114}, "notes_on_the_results": {"notes": ["By their coarse meshes of k-points, the list's energies can be several meV off.", "Spins are opposed in all of the Ir–Ni pairs at 3.55 Å and in none of the Ni–Ni pairs at 4.28 Å.", "This is the lowest state found from nine collinear starts. The list's distances and energies, per Ni or Ir atom, are from rougher runs with fewer k-points, on the structure relaxed from parallel spins. With the two compared states relaxed and with the full k-points, this state lies 64 meV per Ni or Ir atom below parallel spins. The list leaves out further states, from −33 up.", "The electrons with a U may settle in several states, and this is the lowest that a search found in this cell.", "It isn't a half-metal: the spin of the positive moments has a gap of 0.21 eV, but the Fermi level lies 0.11 eV above it.", "The crystal comes out as a metal with its U, which suits insulators: a U favours moments, and an order of charges or orbitals that would open a gap can be missed.", "That build's U acts on slightly different orbitals, and its runs started from the ground state's moments, but not from its filling of the orbitals. Of the runs with and without the coupling, the DFT code warned, as it usually does for a metal with a U, that a state with another order of spins, orbitals or charges may be lower and have a gap.", "With spin–orbit coupling, Ir's spin density can point many ways within each atom, and r²SCAN has no unique form for that. The run with it takes the locally collinear form, which follows the spin's direction at each point. The gap and Ir's spin can depend strongly on that choice, and on the code. The projected form, which is the DFT code's default and takes only the spin along one axis, tends to give narrower gaps, and the multicollinear form wider ones. None is known to be the most accurate.", "The integral of the spin density's size, whatever its direction, is 3.14 μB per formula unit with the coupling and 3.42 without it."]}}